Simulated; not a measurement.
{"formula": "Y8SnSb5", "space_group": "I-4", "property": "magnetic ground state among collinear orders", "method": {"name": "r²SCAN+rVV10", "program": "dft", "known_error": "On metals with no moment on V to Ni or in an f shell in our tests, it told rightly whether a magnet has a net moment or is an antiferromagnet in 4 of 7, gave moments to 7 of 18 that have no magnetic order, and made weak magnets' moments several times too large. Its competing phases and elements may have used any of our builds. Put on one zero, their energies agreed within 0.13 meV per atom in nine of ten, but about one magnetic run in fifty ended in another state."}, "notes": ["The moments are spins alone, and a site's is that within a sphere whose radius is about 0.4 of its atom's shortest bond.", "A label such as Y1 counts that element's sites, in the structure's order.", "The values with spin–orbit coupling rest on a further run, with no atom moved and the spins started along c. All the others leave it out.", "The polarisation is averaged over about 0.1 eV."], "caution": "Some of these results are doubtful; see the notes after them.", "structure": {"cell": {"a": 9.197, "c": 9.213}, "sites": [["Y", "8g", 0.0715, 0.1774, 0.3018], ["Y", "8g", 0.0723, 0.3206, 0.9466], ["Sn", "2a", 0, 0, 0], ["Sb", "2c", 0, 0.5, 0.25], ["Sb", "8g", 0.1241, 0.2502, 0.624]], "relaxed_in": "r²SCAN+rVV10", "starting_structure": "a calculated one from the Alexandria database"}, "values": {"magnetic_order": "ferromagnetic", "kind_of_order_is_decided_in_this_method": true, "net_moment_μB_per_formula_unit": 4.81, "magnetisation_T": 0.14, "site_moments_μB": {"Y1": 0.29, "Y2": 0.28, "Sn": -0.07, "Sb1": -0.03, "Sb2": -0.04}, "spin_polarisation_at_fermi_level_percent": 51, "with_spin_orbit": {"sizes_of_spin_moments_μB": {"Y": 0.28}, "net_spin_moment_μB_per_formula_unit": 4.79}, "without_it_on_the_same_k_points": {"sizes_of_spin_moments_μB": {"Y": 0.28}, "net_spin_moment_μB_per_formula_unit": 4.77}, "list_of_orders": [{"order": "parallel spins", "energy_meV_per_magnetic_atom": 0}, {"order": "no moments", "energy_meV_per_magnetic_atom": 17.1}]}, "ground_state": {"method": "r²SCAN+rVV10", "program": "dft", "energy_above_hull_meV_per_atom": 40}, "notes_on_the_results": {"notes": ["By their coarse meshes of k-points, the list's energies can be several meV off.", "DFT often gives a metal weak moments that the real one lacks, so this one's may not be real.", "This is the lowest state found from seven collinear starts. The list's distances and energies, per Y, are from rougher runs with fewer k-points, on the structure relaxed from parallel spins. With the two compared states relaxed and with the full k-points, the best other state lies 15.2 meV per Y higher.", "The minority spin has a gap of 0.48 eV, with the Fermi level within 0.05 eV of its upper edge."]}}